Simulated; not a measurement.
{"formula": "TmCr4Al8", "space_group": "I4/mmm", "property": "magnetic ordering temperature, exchange couplings and magnons", "method": {"name": "r²SCAN linear response, with a classical Monte Carlo", "program": "Our DFT code and UppASD 6.0.2"}, "notes": ["The spins are turned slightly, with all the electrons free to relax, and the energy is mapped on E = −Σ J e·e over pairs of unit vectors, so a positive J favours parallel spins.", "The Curie–Weiss temperature is much rougher than an ordering temperature, and can have the wrong sign where couplings compete.", "A coupling's neighbours are the number of such pairs that an atom of its first site has, on average.", "The remaining notes are on the crystal's structure and ground state.", "Tm is calculated as trivalent, with its 4f electrons held in the core, so their moment and levels are left out. Its PAW file is pslibrary's, regenerated with an added f projector that was set by agreement with VASP.", "r²SCAN puts the magnetic metals Cr, Fe and Co too low in energy beside many of their compounds, so one that has been made can seem unstable, most of all where that element is among its competing phases.", "r²SCAN can give a metal moments that are too large, or that the real one lacks, and can choose the wrong order."], "caution": "Some of these results are doubtful; see the notes after them.", "values": {"neel_temperature_without_4f_moments_K": 1690, "mean_field_temperature_without_4f_moments_K": 2570, "curie_weiss_temperature_without_4f_moments_K": -1490, "model_keeps_the_order": true, "magnon_bandwidth_meV": 566, "fastest_magnon_speed_km_per_s": 130, "mean_spins_with_what_they_induce_μB": {"Cr": 2.93}, "chief_couplings": [{"pair": "Cr–Cr", "distance_Å": 2.59, "neighbours": 2, "spins": "opposed", "J_meV": -207.3}, {"pair": "Cr–Cr", "distance_Å": 4.49, "neighbours": 4, "spins": "parallel", "J_meV": 34.1}, {"pair": "Cr–Cr", "distance_Å": 5.18, "neighbours": 10, "spins": "80% opposed", "J_meV": {"from": -8.8, "to": -5.7}}, {"pair": "Cr–Cr", "distance_Å": 6.35, "neighbours": 2, "spins": "parallel", "J_meV": 12.8}, {"pair": "Cr–Cr", "distance_Å": 6.35, "neighbours": 2, "spins": "parallel", "J_meV": -10.2}, {"pair": "Cr–Cr", "distance_Å": 6.85, "neighbours": 4, "spins": "opposed", "J_meV": -14.1}, {"pair": "Cr–Cr", "distance_Å": 6.85, "neighbours": 12, "spins": "33% opposed", "J_meV": -0.5}, {"pair": "Cr–Cr", "distance_Å": 8.19, "neighbours": 4, "spins": "parallel", "J_meV": 5.6}, {"pair": "Cr–Cr", "distance_Å": 8.19, "neighbours": 4, "spins": "parallel", "J_meV": 0.9}]}, "structure": {"cell": {"a": 8.976, "c": 5.179}, "sites": [["Tm", "2a", 0, 0, 0], ["Cr", "8f", 0.25, 0.25, 0.25], ["Al", "8i", 0.3479, 0, 0], ["Al", "8j", 0.2754, 0.5, 0]], "relaxed_in": "r²SCAN", "starting_structure": "a calculated one from the Materials Project"}, "ground_state": {"method": "r²SCAN", "program": "our DFT code", "energy_above_hull_meV_per_atom": 2, "magnetic_order_without_4f_moments": "antiferromagnetic"}, "notes_on_the_results": {"notes": ["In this calculation it is a metal. The 4f spins of Tm are left out, since those electrons are held in the core. So these results are for the other spins alone. In the real crystal the 4f spins couple to those, which can change the order, its temperature and its magnons, most where the other spins' own couplings are weak.", "All of one atom's couplings add up to: Cr +663 meV. In such a sum each counts as positive where it favours this order. The model fades them out between 12 and 24 Å, and each sum is of the faded ones, though the chief couplings are given whole. In the model, parallel spins lie 525 meV per spin above this order, with the structure held.", "In the model this order is stable against every small turn, so no spiral, canting or other order lies lower.", "The magnons are from linear spin-wave theory without anisotropy. The higher magnons would be broadened by the electrons' spin flips.", "The response is on a k-mesh of 250 points, with a smearing of 0.1 eV.", "A metal's distant couplings converge slowly. In our test on 142 metals of up to 16 atoms, by the force theorem, a k-mesh 1.5 times as fine, with the couplings faded out by 36 Å, changed the mean-field temperature by a median 1%. It changed those stiffnesses and magnon speeds that we would give as values by a median 3%, and one in ten by over 14%, and it reversed the order's stability against small turns in 9 of the metals."]}, "run_times": {"this_property": ["Our DFT code, r²SCAN single point (26 atoms, 54 k-points, spin-polarised, light settings): 24 s on 4 vCPUs (AMD EPYC).", "Our DFT code, r²SCAN single point with exchange couplings (26 atoms, 250 k-points, spin-polarised): 9.5 min on 16 vCPUs (Intel Xeon).", "UppASD, classical Heisenberg Monte Carlo temperature scan with the model's ground state and spin waves (8 spins and 4,424 couplings per cell, supercells of some thousands of spins): 5.4 min on 4 vCPUs (AMD EPYC).", "Together these used 2.9 vCPU-hours."]}}